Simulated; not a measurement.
{"formula": "Ni2Cu3Zn2", "space_group": "P-1", "property": "relaxed structure and formation energy", "method": {"name": "r²SCAN", "program": "dft", "known_error": "On alloys and other crystals with few anions or none in our tests, it missed measured formation enthalpies by 0.05 eV per atom and volumes by 1.5% on average. Its competing phases and elements may have used any of our builds. Put on one zero, their energies agreed within 0.13 meV per atom in nine of ten, but about one magnetic run in fifty ended in another state."}, "notes": ["A learned potential took the relaxation's first steps, and DFT finished it. No distortion of lower symmetry was looked for, except any that an order of spins or orbitals brings, so the crystal may be unstable against one.", "The hull is built from a list of measured and predicted phases of these elements, in the same method. Most of those were relaxed by a learned potential and then loosely by DFT, which in a few left the potential's cell as it was.", "In our tests the cohesive energies of 22 transition metals missed by 0.4 eV per atom on average, and a compound carries its elements' errors in proportion.", "The states at the Fermi level are averaged over about 0.1 eV.", "A label such as Cu1 counts that element's sites, in the structure's order.", "The formation energy is relative to ferromagnetic fcc Ni, fcc Cu and hcp Zn.", "Our list of phases has no other structure of this formula, so none was compared."], "structure": {"cell": {"a": 4.381, "b": 4.39, "c": 4.419, "alpha": 99.17, "beta": 99.9, "gamma": 99.61}, "sites": [["Ni", "2i", 0.4262, 0.7169, 0.8591], ["Cu", "1a", 0, 0, 0], ["Cu", "2i", 0.286, 0.1422, 0.5778], ["Zn", "2i", 0.1546, 0.571, 0.2875]], "relaxed_in": "r²SCAN", "before_relaxation": {"source": "a calculated one from the Alexandria database", "space_group": "P-1", "cell": {"a": 4.451, "b": 4.453, "c": 4.479, "alpha": 99.33, "beta": 99.8, "gamma": 99.62}, "sites": [["Ni", "2i", 0.4269, 0.7176, 0.8597], ["Cu", "1a", 0, 0, 0], ["Cu", "2i", 0.2859, 0.1426, 0.578], ["Zn", "2i", 0.1552, 0.571, 0.2878]]}}, "values": {"formation_energy_eV_per_atom": -0.082, "energy_above_hull_meV_per_atom": 63, "cohesive_energy_eV_per_atom": 3.5, "band_gap_eV": 0.0, "states_at_fermi_level_per_eV_per_atom": 0.46, "unenhanced_sommerfeld_coefficient_mJ_per_K2_per_mol_of_atoms": 1.08, "density_g_per_cm3": 9.0, "volume_Å3_per_atom": 11.57, "magnetic_order": "none", "dimensions_of_bonding": 3, "is_polar": false, "nearest_neighbours_Å": {"Cu–Zn": 2.49, "Ni–Cu": 2.5}, "neighbours": {"Ni": "6 Cu at 2.50 to 2.58 Å, 4 Zn (2 at 2.51, 1 at 2.53 and 1 at 2.57 Å) and 2 Ni at 2.52 and 2.55 Å [cuboctahedron]", "Cu1": "4 Ni (2 at 2.52 and 2 at 2.53 Å), 4 Cu (2 at 2.52 and 2 at 2.57 Å) and 4 Zn at 2.55 Å [cuboctahedron]", "Cu2": "4 Zn at 2.49 to 2.58 Å, 4 Ni at 2.50 to 2.58 Å and 4 Cu at 2.52 to 2.57 Å [cuboctahedron]", "Zn": "6 Cu at 2.49 to 2.58 Å, 4 Ni (2 at 2.51, 1 at 2.53 and 1 at 2.57 Å) and 2 Zn at 2.59 Å [cuboctahedron]"}, "lowest_mixture_of_other_formulas": [{"formula": "NiZn", "space_group": "P4/mmm", "share_of_atoms": 0.571, "formation_energy_eV_per_atom": -0.254, "structure_is_from": "the Materials Project"}, {"formula": "Cu", "share_of_atoms": 0.429}], "energy_above_that_mixture_meV_per_atom": 63}, "notes_on_the_results": {"notes": ["No lower state came from starting with parallel or opposed spins."]}, "run_times": {"relaxation_and_ground_state": ["The learned potential PET-OMat, first guess at the structure, which DFT may not use (7 atoms): 11 s on 4 vCPUs (AMD EPYC).", "r²SCAN single point, 6 runs (7 atoms): from 15 s (420 k-points, light settings) to 26 s (5×5×5 k-mesh, spin-polarised) on 4 vCPUs (AMD EPYC), summing to 1.8 min.", "r²SCAN single point, 9 runs: from 11 s (7 atoms, 420 k-points, spin-polarised, light settings) to 22 s (14 atoms, 224 k-points, spin-polarised, light settings) on 16 vCPUs (AMD EPYC), summing to 2.5 min.", "r²SCAN relaxation, 2 runs (7 atoms): 16 s (540 k-points, 6 steps) and 28 s (1,232 k-points, 5 steps) on 16 vCPUs (AMD EPYC).", "r²SCAN single point with band energies, 2 runs (7 atoms, 640 k-points, bands at 767 k-points): 16 to 18 s each on 16 vCPUs (AMD EPYC).", "Together these used 69 vCPU-minutes."]}}